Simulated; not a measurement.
{"material": "amorphous Si₆₁Y₃₉ oxynitride with 29% N", "family": "silicate glasses and oxynitrides", "design": {"base": "Si", "second": "Y", "second_percent": 39, "third": null, "third_percent": 0, "fourth": null, "fourth_percent": 0, "nitrogen": 29}, "nominal_atomic_percent": {"N": 17.74, "O": 43.44, "Si": 23.68, "Y": 15.14}, "method": "The learned potential PET-MAD-S 1.6 cooled 6 melts of about 99 atoms (starting temperature 3400 to 4300 K) at 76 to 96 K/ps, with its pressure corrected to DFT's, to 45% of their starting temperature, and then to 300 K in a few ps. r²SCAN+rVV10 then relaxed each glass's atoms and volume at 0 K. Springs kept the hot anions from pairing. So fast a quench leaves more disorder than a real glass has, and the composition may really crystallise or unmix. VASP then calculated the cells in r²SCAN+rVV10 at one k-point, without spin. A cell counts as relaxed if no force is over 0.15 eV/Å. A learned potential proposes how the ions follow a strain or a field, and directions in which it slides are pinned. That can leave one cell's modulus a fifth too high. The moduli are Voigt's averages, an upper bound. Neighbours are counted within 1.32 times the cation's usual distance to its three nearest anions, and their means are over the cations. The mean bond length averages each kind of bond's median. The formation energy is from the elements' crystals and molecules, whose runs had their own cutoff and k-meshes, with no correction. The electrons' responses are plain r²SCAN's. The spectrum is of independent electrons on a finer mesh, with the empty bands raised by HSE06's shift. Tauc's line is fitted where α is 30,000 to 200,000 per cm, and no gap is given where it ends well below the cells' lowest transitions. The index is at 633 nm, from ε∞ in a finite field, with that spectrum's dispersion.", "check_against_measurements": {"summary": "Against measurements on dense films and bulk glasses of oxides and oxynitrides, this method's mean error, and its root-mean-square error in a change, were: density 1% low and 5% (45 cases); Young's modulus 18% low and 21% (29 cases); index 1% high and 3% (34 cases); dielectric constant κ 3% low and 37% (76 cases); Tauc gap 13% low and 23% (31 cases, and 1 with no value). Over amorphous materials of all sorts, they were 1% high and 2% for 50 bond lengths, and 1% high and 13% for 53 coordination numbers. No formation energy or thermal conductivity was compared.", "properties": {"density": {"bar": "met", "least_change_taken_as_resolved": "12%"}, "Young's modulus": {"bar": "missed, with an error in a change of 21% (23% among films), against a bar of 11% and 64% for predicting no change", "least_change_taken_as_resolved": "26%"}, "refractive index": {"bar": "missed, with an error in a change of 4.1% among films, against a bar of 3.5% and 19% for predicting no change", "least_change_taken_as_resolved": "7%"}, "dielectric constant κ": {"bar": "missed, with an error in a change of 37% (45% among films), against a bar of 15% and 90% for predicting no change", "least_change_taken_as_resolved": "45%"}, "Tauc gap": {"bar": "missed, with an error in a change of 23%, against a bar of 9% and 39% for predicting no change", "least_change_taken_as_resolved": "26%"}, "mean bond length": {"bar": "missed, with an error in a change of 2.7% among films, against a bar of 2% and 22% for predicting no change", "least_change_taken_as_resolved": "4%"}, "mean coordination number": {"bar": "missed, with an error in a change of 13% (15% among films), against a bar of 10% and 69% for predicting no change", "least_change_taken_as_resolved": "17%"}}}, "density_g_per_cm3": {"mean": 3.855, "standard_error": 0.034, "cells": 6}, "youngs_modulus_gpa": {"mean": 114.781, "standard_error": 7.718, "cells": 6}, "refractive_index": {"mean": 1.876, "standard_error": 0.011, "cells": 4}, "static_dielectric_constant": {"mean": 11.545, "standard_error": 0.413, "cells": 4}, "tauc_gap_ev": {"mean": 4.926, "standard_error": 0.116, "cells": 4}, "mean_coordination": {"mean": 5.026, "standard_error": 0.029, "cells": 6}, "mean_bond_length_angstrom": {"mean": 2.023, "standard_error": 0.008, "cells": 6}, "formation_energy_ev_per_atom": {"mean": -2.739, "standard_error": 0.012, "cells": 6}, "reuss_lower_bound_on_youngs_modulus_gpa": 102.243, "neighbours": {"N": {"Si": {"number": 2.16, "median_distance_angstrom": 1.71}, "Y": {"number": 1.377, "median_distance_angstrom": 2.454}}, "O": {"Si": {"number": 1.298, "median_distance_angstrom": 1.645}, "Y": {"number": 1.748, "median_distance_angstrom": 2.324}}, "Si": {"N": {"number": 1.624, "median_distance_angstrom": 1.71}, "O": {"number": 2.376, "median_distance_angstrom": 1.645}}, "Y": {"N": {"number": 1.622, "median_distance_angstrom": 2.454}, "O": {"number": 5.011, "median_distance_angstrom": 2.324}}}, "spectrum": {"note": "Near and below the gap it includes the defect states that so fast a quench leaves.", "photon_energy_ev": [3.9, 4.4, 4.9, 5.4, 5.9, 6.4, 6.9, 7.4, 7.9], "epsilon_2": [0.0, 0.001, 0.02, 0.168, 0.498, 1.014, 1.508, 2.185, 2.706]}, "notes_on_the_results": {"remarks": ["HSE06's highest filled and lowest empty levels at Γ, which may be a defect's, lie 4.36, 4.73, 4.67, 4.73 eV apart in the cells. It puts the six levels on each side of the gap 0.98 eV further apart, on average, than r²SCAN does.", "Tauc's line is fitted to the cells' mean r²SCAN spectrum of independent electrons, raised by that much, where α is 30,000 to 200,000 cm⁻¹. α first reaches 10,000 cm⁻¹ at 5.15 eV and 100,000 cm⁻¹ at 6.15 eV.", "The cells' own indices are 1.861, 1.907, 1.877, 1.859, and those cells' mean density is 3.856 g/cm³."]}, "run_times": ["melt and quench on the learned potential PET-MAD-S 1.6 (with VASP's single points, to correct its pressure), 6 runs (98 to 103 atoms): 6,109 to 6,696 s each on 4 vCPUs (AMD EPYC).", "r²SCAN+rVV10 relaxation in VASP, 6 runs (98 to 103 atoms): 245 to 929 s each on 16 vCPUs (AMD EPYC, Intel Xeon).", "r²SCAN response to a field in VASP, 4 runs (98 to 103 atoms): 1,301 to 2,375 s each on 16 vCPUs (AMD EPYC, Intel Xeon).", "r²SCAN+rVV10 force constants in VASP, 4 runs (98 to 103 atoms): 450 to 657 s each on 16 vCPUs (AMD EPYC, Intel Xeon).", "r²SCAN+rVV10 elastic constants in VASP, 6 runs (98 to 103 atoms): 620 to 1,909 s each on 16 vCPUs (AMD EPYC, Intel Xeon).", "HSE06 levels in VASP, 4 runs (98 to 103 atoms): 142 to 208 s each on 16 vCPUs (AMD EPYC, Intel Xeon).", "r²SCAN optical spectrum in VASP, 4 runs (98 to 103 atoms): 514 to 759 s each on 16 vCPUs (AMD EPYC, Intel Xeon)."]}